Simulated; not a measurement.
{"formula": "NaCr2RhO8", "space_group": "C2/m", "property": "orbital make-up of the electronic states", "method": {"name": "r²SCAN, with Löwdin's projections of the states", "program": "our DFT code", "known_error": "In our tests on 61 crystals, our DFT code and VASP agreed within 0.05 eV on a centre and 1 point on a share nine times in ten, but another choice of orbitals often changes a share by 10 to 60% of itself, and typically moves a centre by 0.1 eV, or by 0.3 for an early metal's d and 0.7 for a metal's p."}, "notes": ["Our DFT code projects the states on free atoms' orbitals, made orthogonal by Löwdin's method, and our own script averages over energy, so counts and shares are approximate.", "A shell's centre is the mean energy of the middle 80% of its filled states, over all its element's atoms, and its marks are the means around their 10% and 90% points. Its count includes its share of the bonds, so a formally empty shell has one too.", "What a shell has below the lowest energy that is counted, as in the 2s bands of N, O and F, is left out, so its count can be short.", "Energies are from the valence-band top, and states are counted down to −12 eV. A shell may have gaps between its marks, so its centre is a mean and needn't be a level. Weight in a distant band can pull a mark far out, and the centre too.", "The shares of the highest filled and the lowest empty state are means over any states that are degenerate with them. Those within 0.3 eV can differ, since a flatter band nearby can outweigh that state.", "The rest of the states lies in shells that aren't named, such as most elements' outer s, or in no orbital, as between the atoms. Most metals' empty p shells aren't projected on, so their neighbours' counts and shares take in part of that weight."], "caution": "The crystal's structure or ground state is in some doubt; see the notes after the results.", "structure": {"cell": {"a": 8.412, "b": 5.505, "c": 6.837, "beta": 90.74}, "sites": [["Na", "2a", 0, 0, 0], ["Cr", "4i", 0.3619, 0, 0.724], ["Rh", "2c", 0, 0, 0.5], ["O", "4i", 0.2302, 0, 0.5447], ["O", "4i", 0.2794, 0, 0.9312], ["O", "8j", 0.0235, 0.2484, 0.2896]], "relaxed_in": "r²SCAN", "starting_structure": "a calculated one from the Open Quantum Materials Database"}, "values": {"filled_shells": {"Cr 3d": {"electrons_per_atom": 3.9, "centre_eV": -4.87, "lower_mark_eV": -6.3, "upper_mark_eV": -2.5}, "Rh 4d": {"electrons_per_atom": 7.0, "centre_eV": -2.73, "lower_mark_eV": -6.4, "upper_mark_eV": -0.3}, "O 2p": {"electrons_per_atom": 4.7, "centre_eV": -3.72, "lower_mark_eV": -6.0, "upper_mark_eV": -1.6}}, "shares_within_0.3_eV_of_the_valence_band_top_percent": {"Rh 4d": 51, "O 2p": 43, "Cr 3d": 4, "the rest": 2}, "shares_within_0.3_eV_of_the_conduction_band_bottom_percent": {"Cr 3d": 44, "O 2p": 28, "Rh 4d": 20, "the rest": 8}, "shares_of_the_highest_filled_state_percent": {"Rh 4d": 51, "O 2p": 45, "Cr 3d": 2, "the rest": 1}, "shares_of_the_lowest_empty_state_percent": {"Cr 3d": 49, "O 2p": 25, "Rh 4d": 18, "the rest": 7}}, "ground_state": {"method": "r²SCAN", "program": "our DFT code", "energy_above_hull_meV_per_atom": 0, "magnetic_order": "none"}, "notes_on_the_results": {"notes": ["The remaining notes are on the crystal's structure and ground state.", "In our tests on compounds of Rh, Ir, Pd, Pt or Au with oxygen or a halogen, so narrow a gap in r²SCAN was typically 45 to 65% narrower than HSE06's, which may itself be too wide."]}, "run_times": {"this_property": ["Our DFT code, r²SCAN single point with density of states (12 atoms, 245 k-points, 1,152-point k-mesh for the density of states): 45 s on 16 vCPUs (Intel Xeon)."]}}